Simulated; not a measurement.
{"formula": "Ag3CuIn4Te8", "space_group": "P-4", "property": "band gap", "method": {"name": "HSE06, without phonons or spin–orbit coupling, but for the values that name the coupling", "program": "dft", "known_error": "In our tests on 80 compounds of Cu or Ag, HSE06 missed the measured gap by 0.35 eV on average, and was usually too narrow."}, "notes": ["Whether the gap is direct is left open, since the calculated cell is nearly 2 copies of a smaller one, whose bands it folds together.", "The change that spin–orbit coupling makes to the gap is from HSE06 made self-consistent with it.", "The remaining notes are on the crystal's structure and ground state.", "The ground state's two gaps alone don't show whether spin–orbit coupling has inverted the bands."], "values": {"band_gap_eV": 0.99, "gap_type": null, "least_direct_gap_eV": null, "band_gap_with_spin_orbit_eV": 0.73}, "structure": {"cell": {"a": 6.39, "c": 12.734}, "sites": [["Ag", "1a", 0, 0, 0], ["Ag", "2g", 0, 0.5, 0.2578], ["Cu", "1d", 0.5, 0.5, 0.5], ["In", "1b", 0, 0, 0.5], ["In", "1c", 0.5, 0.5, 0], ["In", "2g", 0, 0.5, 0.7464], ["Te", "4h", 0.2424, 0.2506, 0.1276], ["Te", "4h", 0.2641, 0.7336, 0.3834]], "relaxed_in": "r²SCAN+rVV10", "starting_structure": "a calculated one from the Materials Project"}, "ground_state": {"method": "r²SCAN+rVV10", "program": "dft", "energy_above_hull_meV_per_atom": 5, "band_gap_eV": 0.5, "band_gap_with_spin_orbit_eV": 0.32, "magnetic_order": "none"}, "run_times": {"this_property": ["HSE06 single point (16 atoms, 54 k-points): 29 s on 32 vCPUs (AMD EPYC).", "HSE06 single point (16 atoms, 8 k-points): 19 s on 16 vCPUs (AMD EPYC).", "HSE06 single point (16 atoms, 54 k-points): 3.2 min on 32 vCPUs (AMD EPYC).", "HSE06 single point (16 atoms, 18 k-points): 1.9 min on 16 vCPUs (AMD EPYC).", "HSE06 single point with band energies (16 atoms, 18 k-points, bands at 1 k-point): 45 s on 16 vCPUs (AMD EPYC).", "HSE06+SOC single point (16 atoms, 18 k-points): 1.8 min on 32 vCPUs (AMD EPYC).", "Together these used 3.7 vCPU-hours."]}}